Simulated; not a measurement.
{"material": "amorphous Y₁O₀.₉₁N₀.₃₉ on GaN", "family": "amorphous insulators on GaN and silicon carbide", "design": {"channel": "GaN", "host": "Y", "guest": null, "share": 0.1, "nitrogen": 0.3}, "what": "one cell of amorphous Y₁O₀.₉₁N₀.₃₉", "formula": "Y43N17O39", "method": "Quenched from the melt with the learned potential PET-MAD, which also gave the vibrations, and relaxed with its cell in r²SCAN (our DFT code). The gap with vibrations is from one snapshot, so its difference from the gap at rest is noisy. A gap is at Γ. It passes over one filled level for every 20 anions, and up to as many empty ones that are spread over fewer than ten atoms. The optical permittivity is from r²SCAN in VASP.", "check_against_measurements": {"summary": "Barriers for holes were compared with 18 photoemission values from three groups, mostly of simple oxides on GaN. A change of insulator within one group's values was 0.63 eV off, against 1.03 eV for predicting no change, but among the metal oxides alone it was hardly better than predicting no change. Barriers for electrons failed the same check (1.6 eV off, no better than no change), and oxynitrides, the interface's own dipole and the other properties are unchecked.", "properties": {"barrier for holes": {"bar": "missed, with an error in a change of 0.63 eV, where 0.5 was allowed and predicting no change gives 1.03", "least_change_taken_as_resolved": "0.65 eV"}}, "failed": {"barrier for electrons": "an error in a change of 1.63 eV, against a bar of 0.50 and 1.60 for predicting no change"}}, "known_limit": "Against 12 measured cases on GaN and SiC, ten of this method's conduction edges were within about 0.8 eV, as often high as low. MgO's was about 3 eV too low, and that of an oxide of Al and Ti 1.5 eV too high. So a change in the barrier for electrons between insulators was no better than predicting none.", "caveats": ["By our own rule, a cell is partly crystallised if its cations' strongest Bragg peak is over half a perfect crystal's. Glassy ones have 0.15 to 0.4 of it, and some lie between.", "The hybrid's gaps of these glasses can miss those of real films by about 2 eV either way. Silica's is 9.9 eV against a measured 8.9 (Afanas'ev and Stesmans, 2000), and MgO's barriers on GaN are 2.3 eV for holes and 0.1 for electrons, against a measured 1.2 and 2.8 (Supardan and colleagues, 2019)."], "quench_ps": 13.8, "partly_crystallised": false, "density_g_cm3": 4.7, "optical_permittivity_zz": 4.433, "gap_ev": {"r2scan": 2.322, "hse06": 3.021, "dielectric_dependent_pbe0": 3.569, "dielectric_dependent_pbe0_with_vibrations": 3.406}, "cations": {"Y": {"anions_around": 5.442, "median_bond_angstrom": 2.291}}, "largest_force_left_ev_angstrom": 0.032, "structure_from_learned_potential": {"lattice_angstrom": [[11.776, 0.0, 0.0], [0.0, 11.776, 0.0], [0.0, 0.0, 11.776]], "sites_fractional": [["Y", 0.6765, 0.0991, 0.0691], ["O", 0.0566, 0.5723, 0.3887], ["N", 0.819, 0.2405, 0.6329], ["Y", 0.2908, 0.4009, 0.9026], ["Y", 0.0622, 0.8832, 0.032], ["Y", 0.7405, 0.8844, 0.553], ["Y", 0.5888, 0.9653, 0.3102], ["Y", 0.5366, 0.6173, 0.9088], ["O", 0.8045, 0.9768, 0.7241], ["N", 0.1785, 0.7922, 0.8667], ["N", 0.0978, 0.6719, 0.6312], ["Y", 0.2572, 0.6845, 0.0021], ["N", 0.0871, 0.9698, 0.6748], ["Y", 0.7416, 0.6499, 0.7049], ["N", 0.3703, 0.5892, 0.5593], ["Y", 0.8966, 0.9695, 0.3063], ["Y", 0.3113, 0.9476, 0.249], ["N", 0.5581, 0.5952, 0.3303], ["Y", 0.511, 0.3794, 0.09], ["Y", 0.2241, 0.2489, 0.6137], ["O", 0.4402, 0.736, 0.0217], ["O", 0.6, 0.5345, 0.751], ["Y", 0.7686, 0.3733, 0.9764], ["O", 0.095, 0.3661, 0.2934], ["Y", 0.1365, 0.7001, 0.2672], ["Y", 0.9395, 0.0809, 0.621], ["Y", 0.7177, 0.5245, 0.4294], ["O", 0.1078, 0.5739, 0.1332], ["Y", 0.4672, 0.1692, 0.8175], ["Y", 0.1989, 0.5096, 0.4916], ["Y", 0.2337, 0.4385, 0.1894], ["O", 0.5333, 0.1143, 0.4169], ["Y", 0.6573, 0.2206, 0.5135], ["O", 0.9695, 0.1321, 0.2232], ["Y", 0.2746, 0.6937, 0.7039], ["Y", 0.9539, 0.6815, 0.4914], ["O", 0.6764, 0.8754, 0.0826], ["Y", 0.7497, 0.8876, 0.8995], ["O", 0.6276, 0.5064, 0.0209], ["N", 0.6094, 0.0348, 0.9035], ["Y", 0.0034, 0.1983, 0.04], ["N", 0.2426, 0.1306, 0.2256], ["O", 0.9028, 0.3598, 0.1113], ["N", 0.2935, 0.5793, 0.3056], ["O", 0.3541, 0.3258, 0.7474], ["Y", 0.01, 0.816, 0.7519], ["Y", 0.456, 0.4598, 0.6654], ["O", 0.4126, 0.3508, 0.2401], ["O", 0.4433, 0.8237, 0.3174], ["N", 0.5923, 0.3969, 0.5322], ["Y", 0.9423, 0.3469, 0.5223], ["Y", 0.4975, 0.7218, 0.475], ["Y", 0.433, 0.67, 0.2116], ["O", 0.6554, 0.7461, 0.8417], ["O", 0.8422, 0.6201, 0.3117], ["Y", 0.4421, 0.4571, 0.3954], ["Y", 0.1088, 0.1942, 0.3343], ["O", 0.5737, 0.1334, 0.6581], ["O", 0.9245, 0.8318, 0.916], ["O", 0.0519, 0.8319, 0.4007], ["O", 0.8506, 0.0139, 0.4802], ["N", 0.1048, 0.4011, 0.6334], ["O", 0.171, 0.3058, 0.0121], ["O", 0.9344, 0.8403, 0.1737], ["O", 0.7486, 0.8527, 0.3454], ["O", 0.3649, 0.0344, 0.9192], ["Y", 0.4403, 0.0206, 0.5682], ["O", 0.2956, 0.0199, 0.4372], ["Y", 0.0027, 0.5204, 0.7241], ["Y", 0.3842, 0.1929, 0.3343], ["O", 0.5639, 0.8996, 0.507], ["Y", 0.4881, 0.9225, 0.0088], ["N", 0.2195, 0.8152, 0.1388], ["Y", 0.7305, 0.3974, 0.7025], ["O", 0.1203, 0.054, 0.9793], ["N", 0.8289, 0.3686, 0.3687], ["O", 0.357, 0.5725, 0.8281], ["Y", 0.2363, 0.9716, 0.7992], ["O", 0.6454, 0.2995, 0.8409], ["O", 0.3289, 0.1026, 0.6958], ["Y", 0.1743, 0.9043, 0.5251], ["O", 0.6688, 0.6917, 0.5439], ["O", 0.8668, 0.7715, 0.6359], ["O", 0.4101, 0.2748, 0.9729], ["N", 0.8309, 0.1682, 0.968], ["Y", 0.7333, 0.1375, 0.7952], ["N", 0.3028, 0.3219, 0.4615], ["N", 0.469, 0.0268, 0.1663], ["Y", 0.8094, 0.2469, 0.2352], ["O", 0.3243, 0.8642, 0.6399], ["N", 0.8596, 0.5194, 0.5929], ["Y", 0.7739, 0.7515, 0.198], ["O", 0.6621, 0.2802, 0.1206], ["O", 0.357, 0.5053, 0.0521], ["Y", 0.2822, 0.1465, 0.0458], ["O", 0.7384, 0.0718, 0.2518], ["O", 0.8436, 0.4793, 0.8337], ["Y", 0.9554, 0.4812, 0.2492], ["O", 0.0596, 0.1836, 0.5149]]}, "structure_after_r2scan": {"lattice_angstrom": [[11.643, -0.296, 0.376], [-0.296, 11.973, 0.268], [0.376, 0.268, 11.9]], "sites_fractional": [["Y", 0.6531, 0.1113, 0.0648], ["O", 0.0772, 0.5617, 0.394], ["N", 0.8193, 0.2416, 0.6321], ["Y", 0.2793, 0.4004, 0.9024], ["Y", 0.0565, 0.8713, 0.0321], ["Y", 0.7497, 0.8818, 0.5449], ["Y", 0.5738, 0.9762, 0.3197], ["Y", 0.525, 0.6057, 0.9075], ["O", 0.7929, 0.9846, 0.689], ["N", 0.171, 0.7946, 0.8724], ["N", 0.1006, 0.674, 0.6412], ["Y", 0.2526, 0.6825, 0.0021], ["N", 0.0817, 0.9727, 0.6755], ["Y", 0.7442, 0.6442, 0.7039], ["N", 0.3765, 0.6085, 0.5637], ["Y", 0.8721, 0.9803, 0.2769], ["Y", 0.3037, 0.95, 0.2565], ["N", 0.594, 0.6164, 0.3267], ["Y", 0.502, 0.3669, 0.0746], ["Y", 0.2199, 0.2573, 0.6151], ["O", 0.4345, 0.733, 0.0092], ["O", 0.5922, 0.523, 0.752], ["Y", 0.7701, 0.3746, 0.9779], ["O", 0.0955, 0.3618, 0.2841], ["Y", 0.1766, 0.6937, 0.2746], ["Y", 0.9425, 0.079, 0.6062], ["Y", 0.7324, 0.5231, 0.444], ["O", 0.1284, 0.5762, 0.1405], ["Y", 0.4517, 0.1903, 0.8067], ["Y", 0.2169, 0.5154, 0.5007], ["Y", 0.2522, 0.4432, 0.1988], ["O", 0.5381, 0.1321, 0.4179], ["Y", 0.6651, 0.2342, 0.5133], ["O", 0.9529, 0.1456, 0.2062], ["Y", 0.2741, 0.7019, 0.7105], ["Y", 0.9771, 0.6795, 0.4927], ["O", 0.6441, 0.7813, 0.1098], ["Y", 0.7315, 0.8456, 0.9486], ["O", 0.6215, 0.4954, 0.0071], ["N", 0.6232, 0.995, 0.9267], ["Y", 0.9905, 0.1891, 0.0225], ["N", 0.2377, 0.1315, 0.2376], ["O", 0.8933, 0.3797, 0.1134], ["N", 0.3278, 0.5794, 0.2964], ["O", 0.3497, 0.3339, 0.7477], ["Y", 0.0023, 0.8141, 0.7543], ["Y", 0.4554, 0.4667, 0.6511], ["O", 0.4208, 0.3532, 0.2428], ["O", 0.4412, 0.8264, 0.3199], ["N", 0.599, 0.4004, 0.5381], ["Y", 0.9492, 0.3522, 0.5229], ["Y", 0.5119, 0.7279, 0.4702], ["Y", 0.4762, 0.6965, 0.1993], ["O", 0.6607, 0.7278, 0.8419], ["O", 0.87, 0.6221, 0.3295], ["Y", 0.4617, 0.4668, 0.3763], ["Y", 0.0834, 0.1904, 0.3234], ["O", 0.5728, 0.1343, 0.6668], ["O", 0.9159, 0.8346, 0.917], ["O", 0.1153, 0.8114, 0.4019], ["O", 0.8944, 0.0009, 0.4547], ["N", 0.1074, 0.4046, 0.6359], ["O", 0.1554, 0.2898, 0.9999], ["O", 0.9123, 0.849, 0.1668], ["O", 0.7284, 0.8655, 0.3488], ["O", 0.357, 0.0446, 0.9126], ["Y", 0.4474, 0.0252, 0.5788], ["O", 0.3183, 0.0212, 0.4402], ["Y", 0.001, 0.5182, 0.7235], ["Y", 0.3761, 0.1991, 0.3512], ["O", 0.5652, 0.9057, 0.5125], ["Y", 0.4557, 0.923, 0.0031], ["N", 0.2281, 0.826, 0.1332], ["Y", 0.7223, 0.3868, 0.7122], ["O", 0.1068, 0.0464, 0.9805], ["N", 0.8237, 0.3595, 0.3773], ["O", 0.3344, 0.5806, 0.8361], ["Y", 0.2254, 0.9782, 0.7989], ["O", 0.6281, 0.2782, 0.8476], ["O", 0.3218, 0.1151, 0.6896], ["Y", 0.1862, 0.9083, 0.5325], ["O", 0.6734, 0.6934, 0.5484], ["O", 0.8753, 0.7722, 0.6266], ["O", 0.3923, 0.2701, 0.9696], ["N", 0.8199, 0.1855, 0.9578], ["Y", 0.7245, 0.1166, 0.7935], ["N", 0.3215, 0.345, 0.4736], ["N", 0.4679, 0.0236, 0.1591], ["Y", 0.798, 0.258, 0.2309], ["O", 0.3216, 0.8793, 0.6539], ["N", 0.865, 0.5195, 0.591], ["Y", 0.7572, 0.7306, 0.239], ["O", 0.6533, 0.2844, 0.1228], ["O", 0.3601, 0.4894, 0.0405], ["Y", 0.2643, 0.1413, 0.0476], ["O", 0.7228, 0.074, 0.2304], ["O", 0.8348, 0.4796, 0.8274], ["Y", 0.9695, 0.4849, 0.2493], ["O", 0.0684, 0.1998, 0.5079]]}, "run_times": ["r²SCAN and HSE06 on the channel's crystal in our DFT code (4 atoms): 11 s on 16 vCPUs (Intel Xeon).", "melt, quench and vibrations of the glass with PET-MAD, 6 runs (99 atoms): 997 to 1,136 s each on 4 vCPUs (Intel Xeon).", "r²SCAN relaxation of the glass in our DFT code, 6 runs (99 atoms): 90 to 743 s each on 16 vCPUs (AMD EPYC).", "levels of the glass in our DFT code, once with HSE06 and twice with dielectric-dependent PBE0, 6 runs (99 atoms): 201 to 365 s each on 16 vCPUs (AMD EPYC).", "melt and quench of the insulator on the channel with PET-MAD, 10 runs (282 atoms): 809 to 3,004 s each on 16 vCPUs (AMD EPYC, Intel Xeon).", "r²SCAN relaxation of the stack in our DFT code, 10 runs (372 atoms): 436 to 1,652 s each on 16 vCPUs (AMD EPYC, Intel Xeon)."]}